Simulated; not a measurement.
{"formula": "SrAu2Sn3", "space_group": "C2/m", "property": "plasma frequency and Fermi velocity", "method": {"name": "r²SCAN", "program": "The DFT code and BoltzTraP2 26.3.1", "known_error": "In our tests on 28 metals, its plasma frequencies missed the measured ones by 13% in the median and were mostly too high, most of all in the magnets Fe and FeSn, at 1.7 and 2.6 times the measured."}, "notes": ["BoltzTraP2 interpolated the bands from 1411 irreducible k-points. The sums over the Fermi surface are at 300 K, without spin–orbit coupling. The plasma frequency is Drude's, unscreened. All electrons are taken to have one mean free path λ, which isn't calculated. Correlations that make electrons heavier are left out.", "The remaining notes are on the crystal's structure and ground state.", "r²SCAN puts grey tin, the reference for Sn, about 0.1 eV per atom too far below white tin, the metal (against the real difference in Mehl et al., arXiv:2010.07168). So a metal's formation energy can be about 0.1 eV too high for each Sn atom, as our fit to measured intermetallics also finds, with a wide scatter. That changes its energy above the hull only where elemental Sn is a competing phase."], "values": {"plasma_frequency_eV": 4.07, "rms_fermi_velocity_1e5_m_per_s": 7.08, "resistivity_times_mean_free_path_1e-16_ohm_m2": 22.1, "lowest_plasma_frequency_eV": 3.09, "highest_plasma_frequency_eV": 5.02, "resistivity_times_mean_free_path_along_best_axis_1e-16_ohm_m2": 15.0, "resistivity_times_mean_free_path_along_worst_axis_1e-16_ohm_m2": 36.4}, "structure": {"cell": {"a": 17.175, "b": 4.494, "c": 8.596, "beta": 110.36}, "sites": [["Sr", "4i", 0.1275, 0, 0.1091], ["Au", "4i", 0.1953, 0, 0.6474], ["Au", "4i", 0.5006, 0, 0.1641], ["Sn", "4i", 0.0298, 0, 0.6753], ["Sn", "4i", 0.3325, 0, 0.178], ["Sn", "4i", 0.3385, 0, 0.5611]], "relaxed_in": "r²SCAN", "starting_structure": "a calculated one from the Alexandria database"}, "ground_state": {"method": "r²SCAN", "program": "dft", "energy_above_hull_meV_per_atom": 66, "magnetic_order": "none"}, "notes_on_the_results": {"notes": ["The plasma frequency is 5.02 eV along b, 3.86 at 3° from a and 3.09 at 3° from the normal to the ab plane, with a root mean square of 4.07. On their own k-mesh, these sums have 0.33 states per eV and atom at the Fermi level.", "The resistivity times λ is 15.0 × 10⁻¹⁶ Ω m² along b, 23.9 along a and 36.4 normal to the ab plane, with a harmonic mean of 22.1."]}, "run_times": {"this_property": ["r²SCAN single point with band energies, 8 runs (12 atoms, 160 k-points): from 19 s (bands at 557 k-points) to 38 s (bands at 706 k-points) on 16 vCPUs, summing to 3.7 min.", "BoltzTraP2, band interpolation and Boltzmann transport, 4 runs (12 atoms, 6 bands): from 4 s (86 irreducible k-points) to 12 s (1,411 irreducible k-points) on 4 vCPUs (AMD EPYC), summing to 26 s.", "Together these used 61 vCPU-minutes."]}}